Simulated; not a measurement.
{"material": "amorphous Al₅₁Si₂₉B₂₀ oxynitride with 11% N", "family": "silicate glasses and oxynitrides", "design": {"base": "Al", "second": "B", "second_percent": 20, "third": "Si", "third_percent": 29, "fourth": null, "fourth_percent": 0, "nitrogen": 11}, "nominal_atomic_percent": {"Al": 19.93, "B": 7.81, "N": 6.7, "O": 54.22, "Si": 11.33}, "method": "One cell of this glass, which learned potentials quenched from the melt and DFT then relaxed. One cell's values scatter about the glass's. Springs kept the hot anions from pairing. So fast a quench leaves more disorder than a real glass has, and the composition may really crystallise or unmix. VASP then calculated the cells in r²SCAN+rVV10 at one k-point, without spin. A cell counts as relaxed if no force is over 0.15 eV/Å. A learned potential proposes how the ions follow a strain or a field, and directions in which it slides are pinned. That can leave one cell's modulus a fifth too high. The moduli are Voigt's averages, an upper bound. Neighbours are counted within 1.32 times the cation's usual distance to its three nearest anions, and their means are over the cations. The mean bond length averages each kind of bond's median. The formation energy is from the elements' crystals and molecules, whose runs had their own cutoff and k-meshes, with no correction. The electrons' responses are plain r²SCAN's. The spectrum is of independent electrons on a finer mesh, with the empty bands raised by HSE06's shift. Tauc's line is fitted where α is 30,000 to 200,000 per cm, and no gap is given where it ends well below the cells' lowest transitions. The index is at 633 nm, from ε∞ in a finite field, with that spectrum's dispersion.", "check_against_measurements": {"summary": "Against measurements on dense films and bulk glasses of oxides and oxynitrides, this method's mean error, and its root-mean-square error in a change, were: density 1% low and 5% (45 cases); Young's modulus 18% low and 21% (29 cases); index 1% high and 3% (34 cases); dielectric constant κ 3% low and 37% (76 cases); Tauc gap 13% low and 23% (31 cases, and 1 with no value). Over amorphous materials of all sorts, they were 1% high and 2% for 50 bond lengths, and 1% high and 13% for 53 coordination numbers. No formation energy or thermal conductivity was compared.", "properties": {"density": {"bar": "met", "least_change_taken_as_resolved": "12%"}, "Young's modulus": {"bar": "missed, with an error in a change of 21% (23% among films), against a bar of 11% and 64% for predicting no change", "least_change_taken_as_resolved": "26%"}, "refractive index": {"bar": "missed, with an error in a change of 4.1% among films, against a bar of 3.5% and 19% for predicting no change", "least_change_taken_as_resolved": "7%"}, "dielectric constant κ": {"bar": "missed, with an error in a change of 37% (45% among films), against a bar of 15% and 90% for predicting no change", "least_change_taken_as_resolved": "57%"}, "Tauc gap": {"bar": "missed, with an error in a change of 23%, against a bar of 9% and 39% for predicting no change", "least_change_taken_as_resolved": "26%"}, "mean bond length": {"bar": "missed, with an error in a change of 2.7% among films, against a bar of 2% and 22% for predicting no change", "least_change_taken_as_resolved": "4%"}, "mean coordination number": {"bar": "missed, with an error in a change of 13% (15% among films), against a bar of 10% and 69% for predicting no change", "least_change_taken_as_resolved": "17%"}}}, "caution": "Some of these results are doubtful; see the notes after them.", "atoms_in_the_cell": {"Al": 21, "B": 8, "N": 7, "O": 57, "Si": 12}, "density_g_per_cm3": 2.736, "youngs_modulus_gpa": 111.468, "mean_coordination": 4.0, "mean_bond_length_angstrom": 1.702, "formation_energy_ev_per_atom": -2.747, "static_dielectric_constant": 6.671, "refractive_index": 1.641, "tauc_gap_ev": 5.956, "bulk_modulus_gpa": 73.776, "shear_modulus_gpa": 44.652, "electronic_dielectric_constant": 2.652, "hse06_gap_between_levels_at_gamma_ev": 5.028, "failures": [], "structure_from_the_learned_potential": {"cubic_cell_side_angstrom": 10.662, "positions_angstrom": {"Al": [[7.367, 3.649, 10.362], [9.14, 5.927, 10.146], [9.363, 4.686, 4.882], [5.23, 6.041, 0.073], [0.981, 5.886, 8.578], [3.215, 6.143, 2.522], [1.878, 4.287, 5.679], [9.803, 7.454, 2.192], [5.04, 9.477, 5.572], [9.088, 10.003, 3.131], [9.2, 0.585, 10.655], [4.903, 4.052, 8.623], [2.203, 7.225, 6.277], [1.734, 8.609, 2.26], [5.24, 9.157, 9.877], [8.566, 4.468, 2.38], [8.025, 10.229, 5.824], [2.862, 9.864, 10.542], [3.588, 1.31, 9.018], [4.437, 9.408, 2.424], [6.661, 0.471, 8.102]], "B": [[2.312, 3.332, 2.53], [3.465, 9.184, 7.705], [6.093, 5.7, 2.524], [7.037, 8.566, 1.871], [8.979, 1.364, 8.099], [7.431, 1.383, 1.69], [8.286, 7.376, 5.714], [4.152, 6.86, 8.532]], "N": [[2.194, 4.621, 3.116], [10.082, 2.266, 8.03], [4.822, 7.397, 9.64], [3.638, 9.894, 8.902], [9.806, 5.757, 2.76], [9.477, 9.456, 10.107], [1.974, 3.184, 1.116]], "O": [[3.497, 3.692, 5.596], [5.739, 2.315, 4.821], [4.19, 5.577, 8.135], [10.636, 9.013, 2.604], [6.912, 4.751, 2.902], [7.531, 0.153, 4.213], [8.115, 7.13, 9.426], [5.366, 1.202, 8.996], [0.463, 0.179, 6.911], [7.947, 3.652, 8.765], [8.28, 0.817, 7.037], [8.234, 1.021, 9.224], [8.309, 8.419, 2.474], [3.447, 7.911, 2.245], [4.446, 9.819, 0.681], [6.261, 10.357, 6.457], [7.62, 2.283, 0.726], [8.494, 4.72, 0.569], [1.406, 6.922, 2.771], [0.982, 2.826, 5.994], [8.504, 0.428, 1.735], [2.405, 0.888, 10.57], [9.689, 10.039, 4.87], [1.626, 5.679, 6.981], [10.169, 7.101, 0.449], [5.49, 7.792, 5.307], [2.716, 10.147, 2.561], [3.65, 3.248, 9.655], [3.295, 7.726, 7.702], [9.066, 3.44, 3.684], [5.645, 5.076, 5.526], [3.246, 6.535, 5.05], [10.508, 1.684, 10.602], [6.979, 8.806, 0.499], [2.258, 1.728, 7.988], [5.889, 4.535, 10.043], [0.471, 5.201, 4.869], [1.819, 5.194, 9.882], [4.878, 10.5, 4.064], [8.186, 8.492, 6.297], [9.089, 4.289, 6.507], [1.481, 0.216, 4.619], [3.542, 9.625, 6.433], [8.451, 6.317, 5.083], [6.808, 9.468, 8.915], [5.467, 3.17, 7.27], [1.47, 8.869, 0.384], [10.053, 5.083, 8.834], [1.06, 8.443, 5.748], [0.614, 7.598, 8.847], [6.251, 6.437, 1.401], [6.29, 1.352, 2.41], [2.729, 2.209, 3.258], [0.79, 1.008, 2.135], [4.903, 5.978, 3.286], [6.04, 8.807, 2.676], [3.738, 5.302, 0.894]], "Si": [[0.12, 8.355, 10.167], [0.872, 1.777, 7.199], [2.774, 4.215, 0.012], [1.219, 1.718, 0.709], [0.725, 5.5, 3.278], [4.867, 6.36, 4.939], [0.548, 9.957, 5.57], [7.962, 8.676, 9.813], [9.318, 3.808, 7.971], [5.069, 3.53, 5.759], [6.098, 0.982, 3.983], [1.966, 0.786, 3.23]]}}, "structure_relaxed_by_dft": {"cubic_cell_side_angstrom": 10.668, "positions_angstrom": {"Al": [[7.432, 3.607, 10.292], [9.202, 5.931, 10.193], [9.392, 4.668, 4.786], [5.38, 5.997, 10.642], [0.978, 5.928, 8.572], [3.41, 6.125, 2.356], [1.835, 4.283, 5.805], [9.856, 7.467, 2.332], [5.071, 9.452, 5.609], [9.025, 10.05, 3.135], [9.25, 0.522, 0.024], [4.93, 4.018, 8.565], [2.235, 7.268, 6.261], [1.619, 8.715, 2.326], [5.26, 9.11, 9.934], [8.573, 4.345, 2.329], [8.039, 10.248, 5.852], [2.867, 9.842, 10.559], [3.623, 1.291, 9.063], [4.373, 9.37, 2.468], [6.672, 0.441, 8.145]], "B": [[2.275, 3.464, 2.433], [3.485, 9.171, 7.741], [6.164, 5.676, 2.492], [7.007, 8.508, 1.922], [8.97, 1.38, 8.186], [7.364, 1.388, 1.678], [8.303, 7.382, 5.731], [4.178, 6.835, 8.52]], "N": [[2.189, 4.852, 2.828], [10.083, 2.266, 8.066], [4.888, 7.366, 9.605], [3.669, 9.875, 8.939], [9.752, 5.678, 2.795], [9.469, 9.434, 10.123], [1.994, 3.213, 1.03]], "O": [[3.454, 3.786, 5.468], [5.661, 2.307, 4.737], [4.219, 5.553, 8.101], [10.53, 9.225, 2.505], [6.92, 4.679, 2.86], [7.511, 0.159, 4.224], [8.122, 7.102, 9.49], [5.393, 1.232, 9.015], [0.45, 0.154, 6.954], [7.957, 3.631, 8.667], [8.296, 0.764, 7.141], [8.23, 1.067, 9.336], [8.275, 8.396, 2.549], [3.278, 7.887, 2.294], [4.423, 9.735, 0.724], [6.276, 10.362, 6.487], [7.537, 2.41, 0.851], [8.553, 4.668, 0.52], [0.987, 7.198, 3.009], [1.031, 2.794, 6.099], [8.45, 0.447, 1.703], [2.496, 0.879, 10.625], [9.674, 10.061, 4.885], [1.604, 5.727, 6.964], [10.19, 7.102, 0.529], [5.563, 7.78, 5.342], [2.7, 10.207, 2.625], [3.67, 3.246, 9.605], [3.279, 7.712, 7.736], [9.04, 3.337, 3.672], [5.659, 5.056, 5.477], [3.293, 6.594, 5.054], [10.574, 1.596, 10.562], [6.967, 8.786, 0.541], [2.244, 1.656, 8.084], [5.959, 4.49, 9.95], [0.545, 5.056, 4.792], [1.888, 5.264, 9.845], [4.863, 10.45, 4.093], [8.205, 8.502, 6.317], [9.232, 4.313, 6.458], [1.438, 0.299, 4.637], [3.57, 9.601, 6.462], [8.489, 6.323, 5.101], [6.816, 9.471, 8.971], [5.382, 3.119, 7.184], [1.452, 8.903, 0.415], [10.08, 5.091, 8.844], [1.081, 8.487, 5.749], [0.59, 7.611, 8.895], [6.324, 6.41, 1.359], [6.205, 1.229, 2.368], [2.614, 2.377, 3.271], [0.804, 1.083, 2.124], [4.981, 6.034, 3.256], [5.959, 8.702, 2.688], [3.883, 5.273, 0.788]], "Si": [[0.108, 8.35, 10.232], [0.868, 1.735, 7.283], [2.821, 4.24, 10.609], [1.27, 1.715, 0.678], [0.719, 5.587, 3.253], [4.898, 6.373, 4.93], [0.534, 9.994, 5.576], [7.962, 8.654, 9.866], [9.36, 3.824, 7.933], [5.017, 3.531, 5.679], [6.054, 0.947, 3.962], [1.944, 0.887, 3.256]]}}, "notes_on_the_results": {"known_limit": "Over the 6 cells of amorphous Al₅₁Si₂₉B₂₀ oxynitride with 11% N, 4 of the 48 B atoms have only two neighbours. The learned potential's fast quench often leaves such atoms, so boron's coordination here, and the properties that depend on it, needn't be a real glass's."}, "run_times": ["melt and quench on the learned potential PET-MAD-S 1.6 (with VASP's single points, to correct its pressure), 6 runs (97 to 105 atoms): 6,130 to 7,881 s each on 4 vCPUs (AMD EPYC).", "r²SCAN+rVV10 relaxation in VASP, 6 runs (97 to 105 atoms): 225 to 916 s each on 16 vCPUs (AMD EPYC, Intel Xeon).", "r²SCAN response to a field in VASP, 4 runs (97 to 105 atoms): 959 to 2,254 s each on 16 vCPUs (AMD EPYC).", "r²SCAN+rVV10 force constants in VASP, 4 runs (97 to 105 atoms): 491 to 636 s each on 16 vCPUs (AMD EPYC).", "r²SCAN+rVV10 elastic constants in VASP, 6 runs (97 to 105 atoms): 550 to 866 s each on 16 vCPUs (AMD EPYC, Intel Xeon).", "HSE06 levels in VASP, 4 runs (97 to 105 atoms): 87 to 181 s each on 16 vCPUs (AMD EPYC, Intel Xeon).", "r²SCAN optical spectrum in VASP, 4 runs (97 to 105 atoms): 346 to 595 s each on 16 vCPUs (AMD EPYC, Intel Xeon)."]}